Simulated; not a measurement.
{"formula": "CeAl2CmO6", "space_group": "Imm2", "property": "effective masses", "method": {"name": "r²SCAN+U without spin–orbit coupling or phonons, as the bare bands' conductivity masses, averaged over each edge's carriers at 300 K", "program": "The DFT code and BoltzTraP2 26.3.1"}, "notes": ["A carrier's mass is the harmonic mean over directions.", "The distance to the next band is the least at one k-point, among the states within 0.1 eV of the edge.", "The masses are averaged over magnetic domains.", "A density-of-states mass is that of one band with both spins which would hold as many carriers.", "The moments are held in their order, which a real crystal may have lost at 300 K. Another order, even of nearly the same energy, can halve or double a heavy mass.", "Values are capped at 50 mₑ. A heavier mass is only rough, and the interpolation's noise can make it far too light.", "These masses can depend strongly on the U, and with the same U two codes differed by a quarter in one of our tests. Real carriers in such a crystal may hop as small polarons, which are left out.", "In reality an actinide's 5f bands are much changed by spin–orbit coupling and by correlation, which are left out, so the figures for any edge that is made of them are only a rough guide.", "Coordinates of k are in the reciprocal axes of the conventional cell.", "The remaining notes are on the crystal's structure and ground state.", "Nearly all the compounds of Cm from which the hull is built are copies of like elements' compounds, so a missing competing phase is likelier than usual.", "An order of f orbitals can distort a crystal far more here than it really does.", "In our tests on UO₂, CeO₂ and CeF₃, the gap in r²SCAN+U was about 1 to 3 eV too narrow (against the measured gaps in Chen and Kaltsoyannis, J. Phys. Chem. C 126, 11426, 2022; Lukens et al., Chemical Science, 2023; and Itoh et al., Journal of Luminescence, 2009).", "r²SCAN+U can choose the wrong magnetic order, or give one to a crystal that really has none."], "caution": "Some of these results are doubtful; see the notes after them.", "structure": {"cell": {"a": 5.317, "b": 7.512, "c": 5.343}, "sites": [["Ce", "2a", 0, 0, 0], ["Al", "4d", 0, 0.2501, 0.4987], ["Cm", "2b", 0, 0.5, 0.992], ["O", "2a", 0, 0, 0.5535], ["O", "2b", 0, 0.5, 0.4375], ["O", "8e", 0.2472, 0.2807, 0.7522]], "relaxed_in": "r²SCAN+U (U = 1 eV on Ce)", "starting_structure": "a guess, made by putting other elements into another crystal's structure, with its cell estimated from like compounds, by learned potentials and a fit to DFT's volumes"}, "values": {"electron_mass_mₑ": "over 50", "electron_masses_by_direction_mₑ": {"along c": "over 50", "along b": "over 50", "along a": "over 50"}, "electron_density_of_states_mass_mₑ": 31, "effective_density_of_conduction_states_at_300_K_per_cm3": 4.4e+21, "conduction_bottom_at": "zone-boundary point k = (0, 1, 0)", "distance_to_the_next_conduction_band_of_its_spin_eV": 0.01, "distance_to_the_conduction_bottom_of_the_other_spin_eV": 0.12, "hole_mass_mₑ": "over 50", "hole_masses_by_direction_mₑ": {"along b": "over 50", "along c": "over 50", "along a": "over 50"}, "hole_density_of_states_mass_mₑ": 22, "effective_density_of_valence_states_at_300_K_per_cm3": 2.5e+21, "valence_top_at": "Γ", "distance_to_the_next_valence_band_of_its_spin_eV": 2.39, "distance_to_the_valence_top_of_the_other_spin_eV": 1.68}, "ground_state": {"method": "r²SCAN+U", "program": "dft", "energy_above_hull_meV_per_atom": 2, "magnetic_order": "ferrimagnetic"}, "notes_on_the_results": {"notes": ["Electrons, whose edge lies at the zone-boundary point k = (0, 1, 0): 62 mₑ along c, 69 along b and 99 along a, with a harmonic mean of 73. Their density-of-states mass, that of one band with both spins which would hold as many carriers as all their valleys do, is 31.1 mₑ. At the edge's own wavevector, the next band of its spin lies 0.01 eV higher. Among the states within 0.1 eV of the edge, that vertical distance is no smaller. The other spin's edge lies about 0.12 eV higher.", "Holes, whose edge lies at Γ: 89 mₑ along b, 120 along c and 150 along a, with a harmonic mean of 110. Their density-of-states mass, that of one band with both spins which would hold as many carriers as all their valleys do, is 21.6 mₑ. At the edge's own wavevector, the next band of its spin lies 2.52 eV lower. Among the states within 0.1 eV of the edge, that vertical distance falls to about 2.39 eV. The other spin's edge lies about 1.68 eV lower.", "HSE06 puts the conduction bottom at Γ, so the electrons' masses may differ from these.", "The gap of these bands, 1.94 eV, is well under HSE06's, 3.43, so their edges may be other states than the real ones, or have other shapes.", "The conduction band may be cerium's 4f, which r²SCAN misplaces.", "The remaining notes are on the crystal's structure and ground state.", "The crystal's relaxation began in space group Cm with 10 atoms in the primitive cell, and ended within 0.03 Å of the higher symmetry of space group Imm2."], "on_the_method": {"known_error": "We have no test on magnets or on bands as narrow as its electrons' and holes', whose masses depend strongly on the functional and the U, and whose real carriers often hop as small polarons."}}, "run_times": {"this_property": ["r²SCAN+U single point with band energies, 5 runs (10 atoms, 448 k-points, spin-polarised): from 56 s (bands at 186 k-points) to 2.8 min (bands at 320 k-points) on 16 vCPUs, summing to 9.5 min.", "BoltzTraP2, band interpolation and Boltzmann transport (10 atoms, 11 bands, 496 irreducible k-points): 22 s on 4 vCPUs (AMD EPYC).", "Together these used 2.5 vCPU-hours."]}}